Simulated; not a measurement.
{"formula": "Zr4CoSi", "space_group": "I422", "property": "electric field gradients and quadrupole couplings", "method": {"name": "r²SCAN", "program": "dft", "known_error": "In our tests on 74 crystals, none a known magnet or with a U, 83 quadrupole couplings lay typically 10% from the measured ones, but small ones can be far off, and in four salts with nearly degenerate d orbitals Fe's Mössbauer splittings were mostly 1.6 to 3 times too large."}, "notes": ["The gradients are for atoms at rest. Vzz is the tensor's principal value of largest size. A coupling is the size of eQVzz/h, for the isotope's tabulated quadrupole moment Q (Stone, IAEA, INDC(NDS)-0833, 2021).", "The gradients are those of the magnetic state, whose order, uneven filling of the orbitals or slight distortion can give a site a gradient or an asymmetry that the structure's symmetry forbids. Where it makes a site's atoms differ, the largest is given. An NQR line leaves out the hyperfine field of that order, which would split it.", "The remaining notes are on the crystal's structure and ground state.", "r²SCAN puts the magnetic metals Cr, Fe and Co too low in energy beside many of their compounds, so one that has been made can seem unstable, most of all where that element is among its competing phases.", "r²SCAN can give a metal moments that are too large, or that the real one lacks, and can choose the wrong order."], "caution": "Some of these results are doubtful; see the notes after them.", "structure": {"cell": {"a": 6.491, "c": 5.424}, "sites": [["Zr", "8j", 0.1626, 0.6626, 0.25], ["Co", "2a", 0, 0, 0], ["Si", "2b", 0, 0, 0.5]], "relaxed_in": "r²SCAN", "starting_structure": "a calculated one from the Alexandria database"}, "values": {"sites": {"Zr": {"Vzz_1e21_V_per_m2": 8.65, "asymmetry": 0.61, "isotope": "91Zr", "quadrupole_coupling_size_MHz": 36.8, "highest_NQR_line_MHz": 10.4}, "Co": {"Vzz_1e21_V_per_m2": -1.63, "asymmetry": 0.09, "Vzz_axis": "along c (towards a neighbouring Si)", "isotope": "59Co", "quadrupole_coupling_size_MHz": 16.6, "highest_NQR_line_MHz": 3.55}, "Si": {"Vzz_1e21_V_per_m2": 2.68, "asymmetry": 0.01}}}, "ground_state": {"method": "r²SCAN", "program": "dft", "energy_above_hull_meV_per_atom": 57, "magnetic_order": "antiferromagnetic"}, "notes_on_the_results": {"notes": ["By Löwdin's projections, Co's d orbitals hold 7.81 electrons, and dxy + dx²−y² − (dxz + dyz)/2 − dz² is +0.08, with z along the axis of Vzz. These counts move charge from anions to cations, so they compare only between sites with like neighbours, and to about 0.03 electron. A positive imbalance makes Vzz more positive, but uneven p orbitals, which aren't counted, often outweigh it.", "At Zr and Si, a coarser mesh of k-points may change the gradient by up to a quarter, or by 0.04 × 10²¹ V/m² where it is small."]}, "run_times": {"this_property": ["r²SCAN single point with electric field gradients, 2 runs (24 atoms, spin-polarised): 39 s (192 k-points) and 3.1 min (432 k-points) on 16 vCPUs.", "r²SCAN single point (24 atoms, 192 k-points, spin-polarised): 1.7 min on 16 vCPUs (Intel Xeon).", "Together these used 88 vCPU-minutes."]}}